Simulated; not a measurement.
{"formula": "Rb2Y2US6", "space_group": "C2/m", "property": "effective masses", "method": {"name": "r²SCAN+rVV10 without spin–orbit coupling or phonons, as the bare bands' conductivity masses, averaged over each edge's carriers at 300 K", "program": "The DFT code and BoltzTraP2 26.3.1"}, "notes": ["A carrier's mass is the harmonic mean over directions.", "The distance to the next band is the least at one k-point, among the states within 0.1 eV of the edge.", "The masses are averaged over magnetic domains.", "The moments are held in their order, which a real crystal may have lost at 300 K. Another order, even of nearly the same energy, can halve or double a heavy mass.", "Values are capped at 50 mₑ. A heavier mass is only rough, and the interpolation's noise can make it far too light.", "In reality an actinide's 5f bands are much changed by spin–orbit coupling and by correlation, which are left out, so the figures for any edge that is made of them are only a rough guide.", "The remaining notes are on the crystal's structure and ground state.", "A partly filled 5f shell has several states in r²SCAN, and a calculation can end in one that is up to 0.1 eV per atom above the lowest, with another gap and another ranking of the magnetic orders.", "The ground state's moments on uranium are the spins alone, without the orbital moments that spin–orbit coupling brings. The real moments on uranium, and their order, may be quite different, or they may vanish.", "r²SCAN puts the filled 5f levels of uranium too high and the empty ones too low, so the real gap may be much wider than r²SCAN's.", "With spin–orbit coupling a gap in r²SCAN+rVV10 is usually too narrow, so it needn't be nearer the real one than the gap without.", "r²SCAN+rVV10 can choose the wrong magnetic order, or give one to a crystal that really has none."], "caution": "Some of these results are doubtful; see the notes after them.", "structure": {"cell": {"a": 6.949, "b": 12.067, "c": 8.085, "beta": 106.91}, "sites": [["Rb", "4g", 0, 0.1683, 0], ["Y", "4h", 0, 0.3335, 0.5], ["U", "2c", 0, 0, 0.5], ["S", "4i", 0.265, 0, 0.3114], ["S", "8j", 0.228, 0.166, 0.689]], "relaxed_in": "r²SCAN+rVV10", "starting_structure": "a calculated one from the Alexandria database"}, "values": {"electron_mass_mₑ": 29, "electron_masses_by_direction_mₑ": {"along a": 16, "along b": 28, "normal to the ab plane": "over 50"}, "electron_density_of_states_mass_mₑ": 15, "effective_density_of_conduction_states_at_300_K_per_cm3": 1.4e+21, "distance_to_the_next_conduction_band_of_its_spin_eV": 0.19, "hole_mass_mₑ": "over 50", "hole_masses_by_direction_mₑ": {"along b": 39, "along a": "over 50", "normal to the ab plane": "over 50"}, "hole_density_of_states_mass_mₑ": 20, "effective_density_of_valence_states_at_300_K_per_cm3": 2.3e+21, "distance_to_the_next_valence_band_of_its_spin_eV": 0.01}, "ground_state": {"method": "r²SCAN+rVV10", "program": "dft", "energy_above_hull_meV_per_atom": 7, "magnetic_order": "antiferromagnetic"}, "notes_on_the_results": {"notes": ["Electrons: 16.4 mₑ along a, 28.5 along b and 120 normal to the ab plane, with a harmonic mean of 28.8. Their density-of-states mass, with all bands and valleys, is 14.8 mₑ. At the edge's own wavevector, the next band of its spin lies 0.25 eV higher. Among the states within 0.1 eV of the edge, that vertical distance falls to about 0.19 eV.", "Holes: 38.7 mₑ along b, 60 along a and 240 normal to the ab plane, with a harmonic mean of 64. Their density-of-states mass, with all bands and valleys, is 20.3 mₑ. At the edge's own wavevector, the next band of its spin lies 0.02 eV lower. Among the states within 0.1 eV of the edge, that vertical distance falls to about 0.01 eV.", "The gap of these bands, 0.97 eV, is well under HSE06's, 2.85, so their edges may be other states than the real ones, or have other shapes.", "The magnetic cell is twice as large as the crystal's primitive cell. That folds the bands, so the next band can be the same one, brought from another wavevector.", "The remaining notes are on the crystal's structure and ground state.", "In its magnetic order, a distortion strains the crystal by up to 0.3%, which is averaged out in the structure that is given."], "on_the_method": {"known_error": "We have no test on magnets or on bands as narrow as its electrons' and holes', whose masses depend strongly on the functional, and whose real carriers often hop as small polarons."}}, "run_times": {"this_property": ["r²SCAN+rVV10 single point with band energies, 5 runs (22 atoms, 72 k-points, spin-polarised): from 43 s (bands at 1 k-point) to 2.9 min (bands at 320 k-points) on 16 vCPUs, summing to 7.2 min.", "BoltzTraP2, band interpolation and Boltzmann transport (22 atoms, 10 bands, 177 irreducible k-points): 3 s on 4 vCPUs (Intel Xeon).", "Together these used 1.9 vCPU-hours."]}}